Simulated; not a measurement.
{"formula": "Nb6Ni7", "space_group": "R-3m", "property": "orbital make-up of the electronic states", "method": {"name": "r²SCAN, with Löwdin's projections of the states", "program": "our DFT code", "known_error": "In our tests on 61 crystals, our DFT code and VASP agreed within 0.05 eV on a centre and 1 point on a share nine times in ten, but another choice of orbitals often changes a share by 10 to 60% of itself, and typically moves a centre by 0.1 eV, or by 0.3 for an early metal's d and 0.7 for a metal's p."}, "notes": ["Our DFT code projects the states on free atoms' orbitals, made orthogonal by Löwdin's method, and our own script averages over energy, so counts and shares are approximate.", "A shell's centre is the mean energy of the middle 80% of its filled states, over all its element's atoms, and its marks are the means around their 10% and 90% points. Its count includes its share of the bonds, so a formally empty shell has one too.", "Energies are from the Fermi level, and states are counted down to −12 eV, or −17 for Nb 4d. A shell may have gaps between its marks, so its centre is a mean and needn't be a level. Weight in a distant band can pull a mark far out, and the centre too.", "Densities of states are of both spins, and are converged to about 5%, except beside narrow peaks and in dips. Those at the Fermi level are averaged over about 0.1 eV, so beside a steep edge they take in its tail.", "The rest of the states lies in shells that aren't named, such as most elements' outer s, or in no orbital, as between the atoms. Most metals' empty p shells aren't projected on, so their neighbours' counts and shares take in part of that weight.", "The remaining notes are on the crystal's structure and ground state.", "r²SCAN can give a metal moments that are too large, or that the real one lacks, and can choose the wrong order."], "caution": "The crystal's structure or ground state is in some doubt; see the notes after the results.", "values": {"filled_shells": {"Nb 4d": {"electrons_per_atom": 4.3, "centre_eV": -2.41, "lower_mark_eV": -4.6, "upper_mark_eV": -0.4}, "Ni 3d": {"electrons_per_atom": 8.7, "centre_eV": -2.44, "lower_mark_eV": -4.0, "upper_mark_eV": -0.9}}, "states_at_the_fermi_level_per_eV_per_atom": 0.8, "mean_states_per_eV_per_atom_in_ranges_from_the_fermi_level": {"−1.5 to 0 eV": 1.22, "−0.3 to 0 eV": 0.92, "0 to 0.3 eV": 1.0, "0 to 1.5 eV": 0.9}, "shares_at_the_fermi_level_percent": {"Nb 4d": 52, "Ni 3d": 39, "the rest": 9}, "states_at_the_fermi_level_per_eV_per_atom_of_its_element": {"Nb 4d": 0.9, "Ni 3d": 0.58}}, "structure": {"cell": {"a": 4.842, "c": 26.326}, "sites": [["Nb", "6c", 0, 0, 0.1686], ["Nb", "6c", 0, 0, 0.3446], ["Nb", "6c", 0, 0, 0.4506], ["Ni", "3a", 0, 0, 0], ["Ni", "18h", 0.1661, 0.8339, 0.9241]], "relaxed_in": "r²SCAN", "starting_structure": "a calculated one from the Materials Project"}, "ground_state": {"method": "r²SCAN", "program": "our DFT code", "energy_above_hull_meV_per_atom": 17, "magnetic_order": "antiferromagnetic", "kind_of_order_is_decided_in_this_method": false}, "notes_on_the_results": {"notes": ["Within 1.5 eV of the Fermi level the density of states, per eV and atom and averaged over about 0.1 eV, is highest (1.98) at the lower end of that range. Within 1.5 eV of the Fermi level it is lowest (0.70) at the upper end of that range.", "The remaining notes are on the crystal's structure and ground state.", "The magnetic order is undecided, since the lowest states are too close to rank with confidence."]}, "run_times": {"this_property": ["Our DFT code, r²SCAN single point with density of states (26 atoms, 9×9×9 k-mesh, 16×16×16 k-mesh for the density of states, spin-polarised): 31 min on 16 vCPUs (Intel Xeon)."]}}